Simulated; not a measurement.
{"material": "amorphous Zn₂SnO₄", "nominal_atomic_percent": {"O": 57.14, "Sn": 14.29, "Zn": 28.57}, "how_its_cells_were_made": "The learned potential PET-MAD-S 1.6 cooled 6 melts of about 98 atoms (starting temperature 3100 to 3900 K) at 68 to 87 K/ps, with its pressure corrected to DFT's, to 45% of their starting temperature, and then to 300 K in a few ps. VASP, in r²SCAN+rVV10 without spin, then relaxed each glass's atoms and volume at 0 K. Springs kept the hot anions from pairing. So fast a quench leaves more disorder than a real glass has, and the composition may really crystallise or unmix.", "cells": 6, "density": {"method": "The volume that VASP's r²SCAN+rVV10 gave after the learned potential's quench.", "known_error": "It was 4% from the measured density (root mean square) in 45 oxide glasses and dense films.", "g_per_cm3": 6.05}, "thermal_conductivity": {"method": "Calculated by the harmonic theory of Allen and Feldman, in r²SCAN+rVV10 without spin, by our plane-wave PAW DFT code. That relaxed each cell's atoms again at its volume, to 0.003 eV/Å, and found its force constants by perturbation theory, at 500 eV and Γ. They were interpolated to 4×4×4 wavevectors, with the long-ranged forces of the Born charges. A mode's diffusivity sums its couplings to the others by the heat flux, and we gave that sum's delta function a Gaussian's standard deviation of 0.98 to 1 meV, which is four spacings of the lower half of the modes. The modes have Bose–Einstein statistics, and the structure is frozen at every temperature. Anharmonicity, the long free paths of sound waves, any electrons' heat and a film's interfaces are left out.", "known_error": "It usually reads low, and it failed its check on films. For about 55 bulk oxide glasses at room temperature, it gave a median 0.8 of the measured value, and 0.65 to 1.1 for eight in ten. About a quarter of those were measured as diffusivities, which we multiplied by our own heat capacities. For 19 oxide and nitride films the median was 0.8 too, but that range was 0.5 to 1.6, and it predicted the changes between one laboratory's films no better than assuming none. In–Zn and In–Ga–Zn oxides read 0.45 to 0.75, and no oxide of Hf or Zr could be checked. Other temperatures are nearly unchecked, and the cold values can be much lower still, as Si₃N₄'s was at 100 K.", "numerical_tests": "In tests on three to fourteen oxide cells each, other k-points, a higher cutoff or HSE06 moved the value at 300 K by under 2%. Twice the atoms moved Al₂O₃'s by 2%, and SiO₂'s by −1 ± 8%. VASP's force constants, with our own sum, agreed within 3% in two cells.", "at_300_k_w_per_m_k": 0.805, "its_standard_error_over_the_cells": 0.01, "by_cell_at_300_k_w_per_m_k": {"1": 0.795, "2": 0.837, "3": 0.791, "4": 0.835, "5": 0.77, "6": 0.801}, "thermal_diffusivity_at_300_k_mm2_per_s": 0.303, "by_temperature_w_per_m_k": {"100 K": 0.461, "150 K": 0.601, "200 K": 0.695, "250 K": 0.76, "300 K": 0.805, "400 K": 0.859, "500 K": 0.888, "600 K": 0.906}}, "minimum_thermal_conductivity": {"method": "Cahill and Pohl's formula, for comparison, with the speeds of sound from Voigt's averages of VASP's r²SCAN+rVV10 elastic constants. For those a learned potential proposed how the ions follow a strain.", "known_error": "For about 75 oxides and nitrides, the value at 300 K was a median 1.0 times the measured one, and 0.7 to 1.6 for eight in ten. Such cells' Young's moduli average about a fifth under the measured ones, so the speeds are probably a tenth low.", "longitudinal_and_transverse_speeds_km_per_s": [5.3, 2.64], "at_300_k_w_per_m_k": 0.98, "at_high_temperature_w_per_m_k": 1.1}, "thermodynamics": {"method": "Our harmonic sums over the same r²SCAN+rVV10 modes of our DFT code, at constant volume.", "known_error": "They weren't checked against measurements. They leave out anharmonicity, expansion, the glass transition and the configurational entropy.", "heat_capacity_j_per_g_k": {"100 K": 0.201, "150 K": 0.288, "200 K": 0.355, "250 K": 0.403, "300 K": 0.438, "400 K": 0.482, "500 K": 0.506, "600 K": 0.52}, "vibrational_entropy_at_300_k_j_per_k_and_mole_of_atoms": 22.1, "zero_point_energy_mev_per_atom": 61.8}, "vibrations": {"method": "Our sums over the same harmonic r²SCAN+rVV10 modes and Allen–Feldman diffusivities of our DFT code, with the cells pooled. A participation ratio is 1 where all atoms share a mode's energy equally.", "known_error": "They weren't checked against measurements. In four cells of various glasses, VASP's wavenumbers agreed within about 5 cm⁻¹ (root mean square). So small a cell describes the lowest band poorly, and overstates a localised mode's participation ratio.", "columns": ["per cent of the modes", "their mean diffusivity in mm²/s", "per cent of the conductivity at 300 K", "their mean participation ratio at Γ", "per cent of the infrared intensity at Γ, by the Born charges of every cell"], "by_wavenumber_per_cm": {"0 to 50": [1.7, 0.867, 6.0, 0.19, 0.2], "50 to 100": [9.8, 0.437, 17.7, 0.29, 1.3], "100 to 150": [12.9, 0.384, 20.2, 0.33, 2.3], "150 to 200": [10.0, 0.372, 14.7, 0.38, 4.0], "200 to 250": [8.8, 0.301, 10.1, 0.39, 5.4], "250 to 300": [7.8, 0.212, 6.0, 0.38, 7.1], "300 to 350": [6.0, 0.175, 3.7, 0.27, 10.7], "350 to 400": [5.6, 0.192, 3.4, 0.22, 14.8], "400 to 450": [5.8, 0.214, 3.7, 0.24, 13.8], "450 to 500": [6.3, 0.23, 4.0, 0.25, 12.4], "500 to 550": [6.3, 0.239, 3.9, 0.24, 10.1], "550 to 600": [6.1, 0.229, 3.3, 0.23, 7.5], "600 to 650": [5.5, 0.186, 2.1, 0.19, 4.9], "650 to 700": [4.4, 0.125, 1.0, 0.13, 3.6], "700 to 750": [2.4, 0.056, 0.2, 0.06, 1.4], "750 to 800": [0.5, 0.015, 0.0, 0.02, 0.4], "800 to 850": [0.1, 0.005, 0.0, 0.02, 0.1]}}, "dielectric_response": {"method": "Perturbation theory in r²SCAN+rVV10 by our DFT code, on a shifted 2×2×2 mesh, with the ions' part from the harmonic modes at Γ. One soft mode can dominate that part in a cell, so these are medians over every cell.", "known_error": "These weren't themselves checked against measurements. In 356 oxide cells both constants were a median 2% above those of a method in VASP, whose static constant erred by about 25% against measured oxides. That one was 1.6 to 1.8 times too high for five of nine films with much La or Zr, and only 0.4 to 0.6 of the four highest measured constants, those of Nb₂O₅, SrTa₂O₆, LaLuO₃ and a bismuth borate.", "electronic_dielectric_constant": 4.27, "static_dielectric_constant": 14.5, "mean_born_charges_e": {"O": -2.06, "Sn": 3.95, "Zn": 2.16}}, "run_times": ["r²SCAN+rVV10 relaxation, perturbation theory with a field and Allen–Feldman sums in our DFT code, 6 runs (98 atoms): 524 to 746 s each on 16 vCPUs (AMD EPYC)."]}